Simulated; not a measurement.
{"formula": "Cs2SrGeBr6", "space_group": "Fm-3m", "property": "orbital make-up of the electronic states", "method": {"name": "r²SCAN+rVV10, with Löwdin's projections of the states", "program": "our DFT code", "known_error": "In our tests on 61 crystals, our DFT code and VASP agreed within 0.05 eV on a centre and 1 point on a share nine times in ten, but another choice of orbitals often changes a share by 10 to 60% of itself, and typically moves a centre by 0.1 eV, or by 0.3 for an early metal's d and 0.7 for a metal's p."}, "notes": ["Our DFT code projects the states on free atoms' orbitals, made orthogonal by Löwdin's method, and our own script averages over energy, so counts and shares are approximate.", "A shell's centre is the mean energy of the middle 80% of its filled states, over all its element's atoms, and its marks are the means around their 10% and 90% points. Its count includes its share of the bonds, so a formally empty shell has one too.", "Energies are from the valence-band top, and states are counted down to −17 eV. A shell may have gaps between its marks, so its centre is a mean and needn't be a level. Weight in a distant band can pull a mark far out, and the centre too.", "The shares of the highest filled and the lowest empty state are means over any states that are degenerate with them. Those within 0.3 eV can differ, since a flatter band nearby can outweigh that state.", "The rest of the states lies in shells that aren't named, such as most elements' outer s, or in no orbital, as between the atoms. Most metals' empty p shells aren't projected on, so their neighbours' counts and shares take in part of that weight.", "The empty d shell of Sr is projected on for the shares, and not for the counts.", "The empty d shell of Cs isn't projected on, so the other atoms' shares take in part of that weight.", "The d shell of Sr is wide enough to take in part of the neighbours' states, so its weight in the filled states can be too high.", "These states are calculated without spin–orbit coupling, which would split Br 4p and Cs 5p.", "The remaining notes are on the crystal's structure and ground state.", "The gap of a halide in r²SCAN+rVV10 is typically 25 to 35% too narrow, by our tests."], "values": {"filled_shells": {"Cs 5p": {"electrons_per_atom": 6.0, "centre_eV": -7.5, "lower_mark_eV": -7.5, "upper_mark_eV": -7.5}, "Ge 4s": {"electrons_per_atom": 2.0, "centre_eV": -5.76, "lower_mark_eV": -9.0, "upper_mark_eV": -0.2}, "Ge 4p": {"electrons_per_atom": 1.6, "centre_eV": null, "lower_mark_eV": null, "upper_mark_eV": -3.2}, "Br 4p": {"electrons_per_atom": 5.6, "centre_eV": -1.85, "lower_mark_eV": -3.3, "upper_mark_eV": -1.0}}, "shares_within_0.3_eV_of_the_valence_band_top_percent": {"Br 4p": 67, "Ge 4s": 26, "Sr 4d": 3, "the rest": 4}, "shares_within_0.3_eV_of_the_conduction_band_bottom_percent": {"Ge 4p": 59, "Br 4p": 10, "Sr 4d": 7, "the rest": 25}, "shares_of_the_highest_filled_state_percent": {"Br 4p": 70, "Ge 4s": 27, "the rest": 3}, "shares_of_the_lowest_empty_state_percent": {"Ge 4p": 59, "Br 4p": 6, "Sr 4d": 6, "the rest": 29}}, "structure": {"cell": {"a": 11.431}, "sites": [["Cs", "8c", 0.25, 0.25, 0.25], ["Sr", "4a", 0, 0, 0], ["Ge", "4b", 0.5, 0.5, 0.5], ["Br", "24e", 0.2586, 0, 0]], "relaxed_in": "r²SCAN+rVV10", "starting_structure": "a calculated one from the Alexandria database"}, "ground_state": {"method": "r²SCAN+rVV10", "program": "our DFT code", "energy_above_hull_meV_per_atom": 47, "magnetic_order": "none"}, "notes_on_the_results": {"notes": ["Part of Ge 4p lies far down, among the s bands, which pull its lower mark down to −14.1 eV, and can pull its centre too, which comes out at −4.66 eV, so neither is given as a value.", "The highest energy at which Cs 5p holds most of the states is −7.46 eV, with no empty range between that and the next filled states."]}, "run_times": {"this_property": ["Our DFT code, r²SCAN+rVV10 single point with density of states, 2 runs (10 atoms, 4×4×4 k-mesh, 9×9×9 k-mesh for the density of states): 13 to 15 s each on 16 vCPUs (Intel Xeon).", "Of these, the runs added for the analysis of the shells (methods run: r²SCAN+rVV10) used 3.5 vCPU-minutes.", "Of these, the runs added for the analysis of the band edges (methods run: r²SCAN+rVV10) used 4.0 vCPU-minutes.", "A calculation may also rest on runs that weren't added for it."]}}